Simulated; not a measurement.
{"formula": "Ca6RhBi2", "space_group": "P-62m", "property": "magnetic moments under pressure", "method": {"name": "r²SCAN+rVV10, from cells of slightly less and more volume with the shape and atoms relaxed, at 0 K", "program": "dft", "known_error": "In our tests of r²SCAN on three strongly magnetic metals, the net moment's fall with pressure was within 12% of the measured one in two of them, but three times too small in YFe₂, and in 29 crystals whose d ln m/d ln V was 1 or more, another meta-GGA found no magnetic order in half, and typically differed by a factor of two in the rest."}, "notes": ["The values leave out spin–orbit coupling.", "The remaining notes are on the crystal's structure and ground state.", "r²SCAN+rVV10 can give a metal moments that are too large, or that the real one lacks, and can choose the wrong order."], "caution": "The crystal's structure or ground state is in some doubt; see the notes after the results.", "values": {"log_moment_slope_with_log_volume": 0.4, "hydrostatic_bulk_modulus_GPa": 39.2}, "structure": {"cell": {"a": 8.311, "c": 4.519}, "sites": [["Ca", "3f", 0.4019, 0, 0], ["Ca", "3g", 0.7615, 0, 0.5], ["Rh", "1a", 0, 0, 0], ["Bi", "2d", "1/3", "2/3", 0.5]], "relaxed_in": "r²SCAN+rVV10", "starting_structure": "a calculated one from the Alexandria database"}, "ground_state": {"method": "r²SCAN+rVV10", "program": "dft", "energy_above_hull_meV_per_atom": 39, "magnetic_order": "ferromagnetic", "kind_of_order_is_decided_in_this_method": false}, "notes_on_the_results": {"notes": ["With 2% less and more volume (steps of 0.02 in ln V), and the shape and atoms relaxed, in the same magnetic order, the pressure changes by +0.82 and −0.75 GPa, which is a bulk modulus of 39.2 GPa. Each 1% of volume changes a by 0.32% and c by 0.36%.", "The integral of the spin density's size, which is 0.25 μB per atom, changes by −0.80% when squeezed and by +0.80% when stretched, so d ln m/d ln V is 0.40. The net moment changes by −0.002 and +0.001 μB per formula unit.", "The remaining notes are on the crystal's structure and ground state.", "The magnetic order is undecided, since the lowest states are too close to rank with confidence."]}, "run_times": {"this_property": ["r²SCAN+rVV10 relaxation in a fixed cell, 5 runs (9 atoms, 396 k-points, spin-polarised): from 19 s (2 steps) to 61 s (3 steps) on 16 vCPUs, summing to 3.0 min."]}}